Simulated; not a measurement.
{"formula": "C6H2PO2F5", "space_group": "P2_1", "property": "a calculation that gave no result", "of": {"calculation": "Bader's analysis"}, "method": {"name": "Bader's analysis, for the crystal as relaxed in r²SCAN+rVV10", "program": "dft"}, "notes": ["The remaining notes are on the crystal's structure and ground state.", "In a crystal of molecules, the gap in r²SCAN+rVV10 was typically 35 to 45% narrower than by G₀W₀ in our tests."], "structure": {"cell": {"a": 5.934, "b": 5.814, "c": 10.704, "beta": 93.9}, "sites": [["C", "2a", 0.0971, 0, 0.3838], ["C", "2a", 0.1105, 0.1921, 0.7899], ["C", "2a", 0.1014, 0.6468, 0.2688], ["C", "2a", 0.116, 0.5479, 0.671], ["C", "2a", 0.216, 0.3946, 0.7565], ["C", "2a", 0.2062, 0.7979, 0.3543], ["H", "2a", 0.1, 0.2289, 0.0557], ["H", "2a", 0.472, 0.0007, 0.8872], ["P", "2a", 0.2457, 0.0184, 0.9137], ["O", "2a", 0.1363, 0.7888, 0.9229], ["O", "2a", 0.2561, 0.1721, 0.0327], ["F", "2a", 0.1966, 0.1471, 0.4644], ["F", "2a", 0.2199, 0.7426, 0.643], ["F", "2a", 0.214, 0.455, 0.244], ["F", "2a", 0.42, 0.4458, 0.8088], ["F", "2a", 0.4102, 0.7513, 0.4072]], "relaxed_in": "r²SCAN+rVV10", "starting_structure": "a calculated one from the Materials Cloud three-dimensional crystals database, as copied in the data set Massive Atomic Diversity"}, "ground_state": {"method": "r²SCAN+rVV10", "program": "dft", "energy_above_hull_meV_per_atom": 462, "magnetic_order": "none"}, "notes_on_the_results": {"notes": ["The DFT code has no result, since this run didn't finish."]}, "run_times": {"this_calculation": ["r²SCAN+rVV10 single point with Bader charges, stopped by an error, 3 runs (32 atoms, 120 k-points): 17 to 27 min each on 16 vCPUs, summing to 63 min."]}}